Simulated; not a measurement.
{"formula": "HfCoCu", "space_group": "Cmcm", "property": "optical response and colour of a metal", "method": {"name": "r²SCAN", "program": "dft", "known_error": "In our tests on 21 metals, its reflectance near 633 nm missed the measured one by 4 percentage points in the median, but by 19 to 28 in copper, TiN and AuAl₂, and in an earlier test by 38 in VN."}, "notes": ["The spectrum is that of independent particles, without local fields or spin–orbit coupling. The free electrons' damping isn't calculated, but taken as 0.1 eV. The transitions between bands are smeared by 0.1 eV, and their lifetimes, which would smooth peaks and dips, are left out.", "A reflectance is a flat surface's at normal incidence, and the colour is that of its mirror reflection in daylight. They and ε are means over polarisations. The film is free-standing and has that mean ε, and the sunlight is AM1.5G. The sphere is far smaller than the wavelength, and a value for a range is a mean over photon energy. The dip is the lowest clear local minimum from 390 to 750 nm, and its place is only rough.", "r²SCAN puts the filled d bands of Cu too high, so any transitions from them begin too low, in a true metal by some tenths of an eV.", "The lowest plasmon is taken as the first energy at which ε₁ rises through zero with an ε₂ under 2, or under 5 if that zero is sharp. The strongest peak of energy loss can lie far higher. Over 8 eV ε₁ often grazes zero, so the plasmon can be many eV wide, and another zero could have counted. Its energy hasn't been tested against measurement.", "The remaining notes are on the crystal's structure and ground state.", "r²SCAN puts the magnetic metals Cr, Fe and Co too low in energy beside many of their compounds, so one that has been made can seem unstable, most of all where that element is among its competing phases."], "values": {"unscreened_plasma_energy_of_free_electrons_eV": 4.11, "least_unscreened_plasma_energy_over_polarisations_eV": 3.63, "polarisation_of_plasmon_and_onset": "along c", "lowest_plasmon_eV": 15.18, "interband_onset_eV": null, "reflectance_percent": {"450 nm": 61, "550 nm": 59, "633 nm": 56, "650 nm": 57}, "permittivity_at_633_nm": {"ε1": -0.27, "ε2": 24}, "dip_in_reflectance": {"wavelength_nm": 610, "reflectance_percent": 56}, "interband_ε2": {"0.5 eV": 82, "0.75 eV": 42, "1 eV": 31, "1.25 eV": 28, "1.5 eV": 29, "2 eV": 23, "3 eV": 14, "5 eV": 9.0}, "plasmonic_quality_−ε1/ε2_at_633_nm": 0.01, "colour_CIELAB": {"L*": 81, "a*": -2, "b*": -2, "C*": 3}, "sunlight_absorbed_by_an_opaque_piece_percent": 38, "daylight_through_a_10_nm_film_percent": 17, "width_of_hyperbolic_range_eV": 0.0, "absorption_of_a_small_sphere_in_water_um2_per_um3": {"400 to 700 nm": 13, "700 to 1350 nm": 4.9}, "mean_interband_ε2_from_800_to_2500_nm": 38}, "structure": {"cell": {"a": 3.932, "b": 8.767, "c": 4.923}, "sites": [["Hf", "4c", 0, 0.2944, 0.25], ["Co", "4c", 0, 0.5968, 0.25], ["Cu", "4a", 0, 0, 0]], "relaxed_in": "r²SCAN", "starting_structure": "a calculated one from the Alexandria database"}, "ground_state": {"method": "r²SCAN", "program": "dft", "energy_above_hull_meV_per_atom": 105, "magnetic_order": "none"}, "notes_on_the_results": {"notes": ["The free electrons' plasma energy is 4.11 eV (4.3 along a, 3.6 along b and 4.4 along c). The plasmon is given for light polarised along c, where the crystal conducts best. That polarisation's ε₁ first rises through zero at 2.13 eV, but with an ε₂ of 22 that is too damped to count as a plasmon. The lowest zero that is sharp, or has little loss, is the plasmon at 15.18 eV.", "For light polarised along c, the ε₂ of the transitions between bands is already over 1 at 0.3 eV, the lowest energy that is looked at, so no onset is given. A clear window, in which it stays under 1 just above the plasmon, is looked for only where the plasmon lies under 5 eV.", "At 633 nm, by axis, ε is 3.6 + 19i along a, −1.6 + 31i along b and −2.8 + 21i along c. Depending on the polarisation, it reflects 50% along a, 61% along b and 57% along c, a contrast of 11 points.", "The absorption of a small sphere of it in water has no strong, clear peak between 0.5 and 5 eV, but rises to 55 μm² per μm³ by 5 eV. The sphere's plasmon needs ε₁ near −3.5 and a small ε₂.", "From 0.96 eV to 2.28 eV, ε₁ is negative for one polarisation and positive for another, and that is the widest of several such stretches. But to count as hyperbolic it has to be larger in size than ε₂ in both, and no such range is 0.05 eV wide. Within that stretch it comes nearest at 1.17 eV, where ε is −12 + 23i along a, 14 + 26i along b and −12 + 38i along c."]}, "run_times": {"this_property": ["r²SCAN single point with independent-particle optics (6 atoms, 756 k-points, 378-point k-mesh for the optics, 110 bands, k·p interpolation between the k-points): 87 s on 4 vCPUs (AMD EPYC)."]}}